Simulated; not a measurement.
{"formula": "Ni5RuPt6", "space_group": "Immm", "property": "Mössbauer parameters", "of": {"nucleus": "99Ru"}, "method": {"name": "r²SCAN", "program": "dft", "known_error": "In our tests its isomer shifts missed 11 measured ones by 0.06 mm/s on average, of a range of 1.9."}, "notes": ["The parameters are for atoms at rest. Velocities are for the γ ray of 89.4 keV. The coupling is eQVzz, for the excited level's tabulated quadrupole moment Q of +231 mb (Stone, IAEA, INDC(NDS)-0833, 2021).", "The hyperfine field rests on the calculated magnetic order, leaves out its orbital and dipolar parts, which can be as large, and isn't given as a value. In our tests on two oxides, with parallel spins, it was 0.9 and 2.9 times the measured one.", "The isomer shift is against Ru metal, from the density at the nucleus by a straight line that is fitted to the measured shifts of 11 sites. Four of those are complex ions, which we calculated in salts of our own choice. We haven't compared this nucleus's calculated couplings with measured ones.", "Spin–orbit coupling is left out, which can move the gradients at and beside Pt. In our tests it moved some heavy elements' by next to nothing, and Bi's in Bi₂Se₃ by over half.", "The gradients are those of the magnetic state, whose order, uneven filling of the orbitals or slight distortion can give a site a gradient or an asymmetry that the structure's symmetry forbids.", "The remaining notes are on the crystal's structure and ground state.", "The magnetic orders were compared without spin–orbit coupling, which is strong on Ru, and can change which is lowest.", "r²SCAN can give a metal moments that are too large, or that the real one lacks, and can choose the wrong order."], "caution": "Some of these results are doubtful; see the notes after them.", "structure": {"cell": {"a": 3.825, "b": 7.307, "c": 11.513}, "sites": [["Ni", "2a", 0, 0, 0], ["Ni", "4i", 0, 0, 0.3383], ["Ni", "4j", 0.5, 0, 0.1682], ["Ru", "2d", 0.5, 0, 0.5], ["Pt", "4h", 0, 0.2578, 0.5], ["Pt", "8l", 0, 0.2448, 0.1681]], "relaxed_in": "r²SCAN", "starting_structure": "a calculated one from the Alexandria database"}, "values": {"sites": {"Ru": {"isomer_shift_mm_per_s": -0.29, "quadrupole_coupling_mm_per_s": -0.05, "Vzz_1e21_V_per_m2": -0.67, "asymmetry": 0.55, "Vzz_axis": "along c", "contact_hyperfine_field_T": null}}}, "ground_state": {"method": "r²SCAN", "program": "dft", "energy_above_hull_meV_per_atom": 31, "magnetic_order": "ferromagnetic"}, "notes_on_the_results": {"notes": ["At Ru, a coarser mesh of k-points changes the quadrupole coupling by 0.01 mm/s.", "At Ru the calculation gives a contact hyperfine field of −39.9 T, counted as positive along the crystal's net spin moment.", "By Löwdin's projections, Ru's d orbitals hold 7.23 electrons, and dxy + dx²−y² − (dxz + dyz)/2 − dz² is −0.06, with z along the axis of Vzz. These counts move charge from anions to cations, so they compare only between sites with like neighbours, and to about 0.03 electron. A positive imbalance makes Vzz more positive, but uneven p orbitals, which aren't counted, often outweigh it."]}, "run_times": {"this_property": ["r²SCAN single point with electric field gradients, 2 runs (12 atoms, spin-polarised): 95 s (540 k-points) and 2.3 min (1,152 k-points) on 16 vCPUs (Intel Xeon).", "r²SCAN single point (12 atoms, 540 k-points, spin-polarised): 82 s on 16 vCPUs (Intel Xeon).", "Together these used 84 vCPU-minutes."]}}